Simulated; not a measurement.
{"fragment": "OH", "formula": "HO", "face": "tetragonal MoSi₂(112)", "about": "Part of a network of reactions for the thermal atomic layer deposition of MoSi2 on itself. The slab was cut from the crystal at rev-vdW-DF2's lattice (a = 3.215, c = 7.867 Å), and is 8.3 Å thick, with its lowest 57% of atoms held and Si outermost. In rev-vdW-DF2 it had the lowest surface energy of 19 endings of 9 low-index faces that aren't polar, each in its smallest cell, at chemical potentials midway between those of the film's equilibria with its two neighbouring solids. In rev-vdW-DF2's tests of this slab with Cl, CO and an adatom, a finer k-mesh than the energies' moved an energy of adsorption by up to 0.02 eV (1.8%), a wider cell (where the site was the same) by 0.03 eV (2.3%), and more held layers by 0.09 eV (7.4%), where the percentages are of those energies' mean size. Its outer atoms shift off their symmetric places, in patterns that lie within 0.02 eV a cell of one another. The film is taken to be this form of the crystal, though it may grow in another, or be amorphous.", "method": "Plane-wave PAW DFT. rev-vdW-DF2 made the structures and vibrations, from starts that learned potentials proposed, and r²SCAN+rVV10, optB88-vdW and RPBE are single points on those structures. optB88-vdW is close kin to rev-vdW-DF2, so their agreement shows little, and RPBE has no dispersion, so it binds large fragments too weakly. A star marks what is adsorbed. Each fragment is alone in its cell on a clean face, where a film that grows is crowded and rough. Energies are electronic, with no zero-point energy unless they say so. The slab is Mo24Si60, with its lowest 48 atoms held, in a cell of 1.24 nm² by 25 Å, with a dipole correction. Its k-mesh is 2×2 shifted for structures and 3×3 for energies, which are extrapolated from a Gaussian smearing of 0.2 eV. Each energy had a search for lower electronic states. rev-vdW-DF2's also tested for a magnet, and the other methods have spin only where it found one. Free molecules and solids were relaxed in rev-vdW-DF2 too, in cells and meshes of their own, and each method has one cutoff for them and the slab. Atoms count as bonded within 1.22 times the sum of their covalent radii plus 0.1 Å, and hollows of different stacking aren't told apart. Wavenumbers are with the slab held still, so by the reduced mass the stretch of a bond to one of its atoms is too low, by up to about half where that atom is much the lighter.", "search": "The learned potential PET-MAD relaxed 32 starts, which were made by docking it at random sites. It then tried 16 changes to the lowest. Another learned potential relaxed 48 more starts. DFT relaxed 2 of the proposed structures.", "known_errors": ["Against 9 binding energies of H, O and small molecules on Ru, Rh and Ir, derived from measurements, the mean absolute error was 0.33 eV (29% of the mean size) in rev-vdW-DF2, 0.49 (43%) in r²SCAN+rVV10, 0.33 (29%) in optB88-vdW and 0.29 (25%) in RPBE. In rev-vdW-DF2, all of them were too strong. RPBE's error is mostly that of NH₃ and two alkanes, which it binds too weakly or not at all. In rev-vdW-DF2, 7 differences between them of over 0.2 eV (0.61 on average) were 25% off, and 100% had the right sign. So rev-vdW-DF2 missed our pass mark (0.2 eV and 25%, with differences under 50% off and 85% right in sign). Trends between faces are barely tested. No measured case had a halogen, a precursor or a large ligand, or was on Mo or a compound.", "A random 75 early fragments were searched again, about three times as hard and from another seed. In rev-vdW-DF2 that found a state over 0.1 eV lower (3% of a mean formation energy) in 6 of them, by at most 0.8 eV. The larger ones among them had had about 50 to 65 starts on PET-MAD, where later ones have 112."], "formation_energy_eV": {"reaction": "H2O(g) → OH* + 0.5 H2(g)", "rev-vdW-DF2": -1.34, "r²SCAN+rVV10": -1.47, "optB88-vdW": -1.4, "RPBE": -1.09, "range": "0.38 eV, 29% of their mean size (0.13 eV without RPBE)", "signs": "agree"}, "in_rev-vdW-DF2": {"bonded": "O to 1 Si", "bonds_to_the_slab_Å": {"O1–Si(s)": [1.67]}, "own_bonds_Å": {"O1–H2": 0.97}, "bader_charge_e": -0.81, "bader_charges_e": {"O1": -1.37, "H2": 0.57}, "work_function_eV": {"clean": 4.58, "with_it": 4.57}, "largest_move_of_a_slab_atom_Å": 0.14, "structure_Å": "O1 0.00 0.00 1.81; H2 0.54 0.69 2.23; Si(s) 0.08 -0.01 0.14"}, "run_times": ["a search for a fragment's poses with the learned potential PET-MAD (86 atoms): 118 s on 16 vCPUs (AMD EPYC).", "relaxations with a learned potential, and not DFT (86 atoms): 6 s on one shared H100.", "rev-vdW-DF2 relaxation of a slab, 3 runs (84 to 86 atoms): 23 to 80 s each on 16 vCPUs (AMD EPYC).", "rev-vdW-DF2 single point on a slab, with a search for lower electronic states, 3 runs (84 to 86 atoms): 16 to 222 s each on 16 vCPUs (AMD EPYC).", "r²SCAN+rVV10 single point on a slab, with a search for lower electronic states, 2 runs (84 to 86 atoms): 92 to 144 s each on 16 vCPUs (AMD EPYC).", "optB88-vdW single point on a slab, with a search for lower electronic states, 2 runs (84 to 86 atoms): 29 to 49 s each on 16 vCPUs (AMD EPYC).", "RPBE single point on a slab, with a search for lower electronic states, 2 runs (84 to 86 atoms): 39 to 41 s each on 16 vCPUs (AMD EPYC).", "rev-vdW-DF2 force constants of an adsorbate by finite differences in the DFT code (86 atoms): 147 s on 16 vCPUs (AMD EPYC)."]}